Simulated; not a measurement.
{"series": "Br on Se in ZnSe", "what_changes": "the dopant's concentration, and with it the shape of its ordered array", "about": "These values are gathered from the members' own records, and the series may have further members that aren't given here. A pair of members is compared in the methods that have both. The methods disagree on it if two put it in opposite orders, each by more than any stated margin, and it's otherwise too close to tell if one is within that margin. Signs are counted likewise. A percentage is null where the mean size is within the margin. Agreement between methods doesn't show that they're right.", "quantities": [{"quantity": "free electrons for each dopant, with holes negative", "methods_and_checks": ["Plane-wave PAW calculations in VASP 6.6.1 (our patched build) of ordered supercells with the undoped lattice, on r²SCAN's structures (with rVV10 in a layered host), with no spin–orbit coupling. Our own script unfolds their bands onto the host's."], "members": [{"member": "1.56% of the Se sites (3.4×10²⁰ cm⁻³)", "r²SCAN": 1.0, "TASK": 1.0, "LAK": 1.0}, {"member": "3.12% of the Se sites (6.9×10²⁰ cm⁻³)", "HSE06": 1.0, "r²SCAN": 1.0, "TASK": 1.0, "LAK": 1.0}, {"member": "6.25% of the Se sites (1.4×10²¹ cm⁻³)", "HSE06": 1.0, "r²SCAN": 1.0, "TASK": 1.0, "LAK": 1.0}], "agreement": {"margin": 0.15, "all methods": {"on_each_member's_sign": {"agree": 3, "disagree": 0}, "on_each_pair's_order": {"agree": 0, "disagree": 0, "too_close_to_tell": 3}}, "TASK against r²SCAN": {"on_each_member's_sign": {"agree": 3, "disagree": 0}, "on_each_pair's_order": {"agree": 0, "disagree": 0, "too_close_to_tell": 3}, "mean_difference": 0.0, "mean_absolute_difference_as_percent_of_the_mean_size": 0.0, "mean_absolute_difference_in_changes_between_members_as_percent_of_their_mean_size": null}, "LAK against r²SCAN": {"on_each_member's_sign": {"agree": 3, "disagree": 0}, "on_each_pair's_order": {"agree": 0, "disagree": 0, "too_close_to_tell": 3}, "mean_difference": 0.0, "mean_absolute_difference_as_percent_of_the_mean_size": 0.0, "mean_absolute_difference_in_changes_between_members_as_percent_of_their_mean_size": null}, "HSE06 against r²SCAN": {"on_each_member's_sign": {"agree": 2, "disagree": 0}, "on_each_pair's_order": {"agree": 0, "disagree": 0, "too_close_to_tell": 1}, "mean_difference": 0.0, "mean_absolute_difference_as_percent_of_the_mean_size": 0.0, "mean_absolute_difference_in_changes_between_members_as_percent_of_their_mean_size": null}}}, {"quantity": "the change in the gap between the host's band edges, at the undoped lattice, in eV", "methods_and_checks": ["Plane-wave PAW calculations in VASP 6.6.1 (our patched build) of ordered supercells with the undoped lattice, on r²SCAN's structures (with rVV10 in a layered host), with no spin–orbit coupling. Our own script unfolds their bands onto the host's. None of these functionals has the carriers' dynamical screening, which narrows a real doped crystal's gap, and only the hybrid has part of their exchange. The gap's narrowing by carriers missed our check: for Si in β-Ga₂O₃ and Zn in GaAs, HSE06 gave only about 12% of that inferred from measurements, and the meta-GGAs about 5%. For 11 isovalent dopants in tetrahedral hosts and In₂O₃, HSE06's change of gap, with the lattice free, always had the measured sign, and a median error of 0.02 eV, or 18% (15 to 34% in the meta-GGAs). It missed our check on the differences between one host's dopants. The array's shape matters. For 147 dopants in two shapes of cell, scaled to one concentration, r²SCAN's change of gap differed by a median of 0.012 eV (28% of it), and for one in ten by over 0.04 eV, or more than its own size. The edges are the host's own, at Γ and at Γ, and each is the mean of any states that the dopant splits, at one k-point of the cell. Its own states, a split-off one or another valley may lie further into the gap."], "members": [{"member": "1.56% of the Se sites (3.4×10²⁰ cm⁻³)", "r²SCAN": -0.014, "TASK": -0.028, "LAK": -0.017}, {"member": "3.12% of the Se sites (6.9×10²⁰ cm⁻³)", "HSE06": -0.061, "r²SCAN": -0.005, "TASK": -0.026, "LAK": -0.008}, {"member": "6.25% of the Se sites (1.4×10²¹ cm⁻³)", "HSE06": -0.088, "r²SCAN": -0.001, "TASK": -0.035, "LAK": -0.006}], "agreement": {"margin": 0.01, "all methods": {"on_each_member's_sign": {"agree": 1, "disagree": 0, "too_close_to_tell": 2}, "on_each_pair's_order": {"agree": 0, "disagree": 0, "too_close_to_tell": 3}}, "TASK against r²SCAN": {"on_each_member's_sign": {"agree": 1, "disagree": 0, "too_close_to_tell": 2}, "on_each_pair's_order": {"agree": 0, "disagree": 0, "too_close_to_tell": 3}, "mean_difference": -0.023, "mean_absolute_difference_as_percent_of_the_mean_size": null, "mean_absolute_difference_in_changes_between_members_as_percent_of_their_mean_size": null}, "LAK against r²SCAN": {"on_each_member's_sign": {"agree": 1, "disagree": 0, "too_close_to_tell": 2}, "on_each_pair's_order": {"agree": 1, "disagree": 0, "too_close_to_tell": 2}, "mean_difference": -0.00367, "mean_absolute_difference_as_percent_of_the_mean_size": null, "mean_absolute_difference_in_changes_between_members_as_percent_of_their_mean_size": null}, "HSE06 against r²SCAN": {"on_each_member's_sign": {"agree": 0, "disagree": 0, "too_close_to_tell": 2}, "on_each_pair's_order": {"agree": 0, "disagree": 0, "too_close_to_tell": 1}, "mean_difference": -0.0715, "mean_absolute_difference_as_percent_of_the_mean_size": null, "mean_absolute_difference_in_changes_between_members_as_percent_of_their_mean_size": null}}}, {"quantity": "the change in the gap once the lattice is free, in eV", "methods_and_checks": ["Plane-wave PAW calculations in VASP 6.6.1 (our patched build) of ordered supercells with the undoped lattice, on r²SCAN's structures (with rVV10 in a layered host), with no spin–orbit coupling. Our own script unfolds their bands onto the host's. None of these functionals has the carriers' dynamical screening, which narrows a real doped crystal's gap, and only the hybrid has part of their exchange. The gap's narrowing by carriers missed our check: for Si in β-Ga₂O₃ and Zn in GaAs, HSE06 gave only about 12% of that inferred from measurements, and the meta-GGAs about 5%. For 11 isovalent dopants in tetrahedral hosts and In₂O₃, HSE06's change of gap, with the lattice free, always had the measured sign, and a median error of 0.02 eV, or 18% (15 to 34% in the meta-GGAs). It missed our check on the differences between one host's dopants. The array's shape matters. For 147 dopants in two shapes of cell, scaled to one concentration, r²SCAN's change of gap differed by a median of 0.012 eV (28% of it), and for one in ten by over 0.04 eV, or more than its own size. The edges are the host's own, at Γ and at Γ, and each is the mean of any states that the dopant splits, at one k-point of the cell. Its own states, a split-off one or another valley may lie further into the gap. To that is added the undoped host's change of gap, in r²SCAN, under the strain that would free the doped cell."], "members": [{"member": "1.56% of the Se sites (3.4×10²⁰ cm⁻³)", "r²SCAN": -0.043, "TASK": -0.057, "LAK": -0.046}, {"member": "3.12% of the Se sites (6.9×10²⁰ cm⁻³)", "HSE06": -0.117, "r²SCAN": -0.062, "TASK": -0.082, "LAK": -0.064}, {"member": "6.25% of the Se sites (1.4×10²¹ cm⁻³)", "HSE06": -0.187, "r²SCAN": -0.101, "TASK": -0.134, "LAK": -0.105}], "agreement": {"margin": 0.01, "all methods": {"on_each_member's_sign": {"agree": 3, "disagree": 0}, "on_each_pair's_order": {"agree": 3, "disagree": 0}}, "TASK against r²SCAN": {"on_each_member's_sign": {"agree": 3, "disagree": 0}, "on_each_pair's_order": {"agree": 3, "disagree": 0}, "mean_difference": -0.0223, "mean_absolute_difference_as_percent_of_the_mean_size": 32.5, "mean_absolute_difference_in_changes_between_members_as_percent_of_their_mean_size": 32.8}, "LAK against r²SCAN": {"on_each_member's_sign": {"agree": 3, "disagree": 0}, "on_each_pair's_order": {"agree": 3, "disagree": 0}, "mean_difference": -0.003, "mean_absolute_difference_as_percent_of_the_mean_size": 4.4, "mean_absolute_difference_in_changes_between_members_as_percent_of_their_mean_size": 3.4}, "HSE06 against r²SCAN": {"on_each_member's_sign": {"agree": 2, "disagree": 0}, "on_each_pair's_order": {"agree": 1, "disagree": 0}, "mean_difference": -0.0705, "mean_absolute_difference_as_percent_of_the_mean_size": 86.5, "mean_absolute_difference_in_changes_between_members_as_percent_of_their_mean_size": 79.5}}}, {"quantity": "the Fermi level's depth into the conduction band, in eV", "methods_and_checks": ["Plane-wave PAW calculations in VASP 6.6.1 (our patched build) of ordered supercells with the undoped lattice, on r²SCAN's structures (with rVV10 in a layered host), with no spin–orbit coupling. Our own script unfolds their bands onto the host's. The rise of the absorption edge, or of the Fermi level over the valence edge, missed our check: for 10 donors in oxides and GaN, HSE06's was always above the measured one, by a median of 0.24 eV, or 82%, and the meta-GGAs' by 0.23 to 0.29 eV. It had the right order in 39 of the 41 pairs of one lab's samples that differ by over 0.05 eV. Between two shapes of cell, for 120 donors and acceptors in r²SCAN, the dopant's effect on the Fermi level differed by a median of 0.006 eV (2% of its depth), and for one in ten by over 0.04 eV (9%). Its effect on the mass differed by under 4% of the mass for nine in ten."], "members": [{"member": "1.56% of the Se sites (3.4×10²⁰ cm⁻³)", "r²SCAN": 0.866, "TASK": 0.758, "LAK": 0.789}, {"member": "3.12% of the Se sites (6.9×10²⁰ cm⁻³)", "HSE06": 1.197, "r²SCAN": 1.148, "TASK": 1.023, "LAK": 1.052}, {"member": "6.25% of the Se sites (1.4×10²¹ cm⁻³)", "HSE06": 1.461, "r²SCAN": 1.346, "TASK": 1.217, "LAK": 1.227}], "agreement": {"margin": 0.03, "all methods": {"on_each_member's_sign": {"agree": 3, "disagree": 0}, "on_each_pair's_order": {"agree": 3, "disagree": 0}}, "TASK against r²SCAN": {"on_each_member's_sign": {"agree": 3, "disagree": 0}, "on_each_pair's_order": {"agree": 3, "disagree": 0}, "mean_difference": -0.121, "mean_absolute_difference_as_percent_of_the_mean_size": 10.8, "mean_absolute_difference_in_changes_between_members_as_percent_of_their_mean_size": 4.4}, "LAK against r²SCAN": {"on_each_member's_sign": {"agree": 3, "disagree": 0}, "on_each_pair's_order": {"agree": 3, "disagree": 0}, "mean_difference": -0.0973, "mean_absolute_difference_as_percent_of_the_mean_size": 8.7, "mean_absolute_difference_in_changes_between_members_as_percent_of_their_mean_size": 8.8}, "HSE06 against r²SCAN": {"on_each_member's_sign": {"agree": 2, "disagree": 0}, "on_each_pair's_order": {"agree": 1, "disagree": 0}, "mean_difference": 0.082, "mean_absolute_difference_as_percent_of_the_mean_size": 6.6, "mean_absolute_difference_in_changes_between_members_as_percent_of_their_mean_size": 33.3}}}, {"quantity": "the electrons' optical mass, in free electron masses", "methods_and_checks": ["Plane-wave PAW calculations in VASP 6.6.1 (our patched build) of ordered supercells with the undoped lattice, on r²SCAN's structures (with rVV10 in a layered host), with no spin–orbit coupling. Our own script unfolds their bands onto the host's. The masses missed our check against measured plasma energies: for 10 pairs of host and dopant, HSE06's median error was 32%, and the meta-GGAs' 19 to 34%. In HSE06, Mo in In₂O₃ got no mass, and counts as a miss. P in Ge was within 1%, Sn in In₂O₃ about 10% too light, C in GaAs 45% too heavy, and Nb in SrTiO₃ 65% too light. Two labs' masses for Al in ZnO themselves differ by a factor of 1.8. Between two shapes of cell, for 120 donors and acceptors in r²SCAN, the dopant's effect on the Fermi level differed by a median of 0.006 eV (2% of its depth), and for one in ten by over 0.04 eV (9%). Its effect on the mass differed by under 4% of the mass for nine in ten."], "members": [{"member": "1.56% of the Se sites (3.4×10²⁰ cm⁻³)", "r²SCAN": 0.302, "TASK": 0.323, "LAK": 0.315}, {"member": "3.12% of the Se sites (6.9×10²⁰ cm⁻³)", "HSE06": 0.368, "r²SCAN": 0.394, "TASK": 0.415, "LAK": 0.406}, {"member": "6.25% of the Se sites (1.4×10²¹ cm⁻³)", "HSE06": 0.395, "r²SCAN": 0.414, "TASK": 0.433, "LAK": 0.418}], "agreement": {"margin": 0.03, "all methods": {"on_each_member's_sign": {"agree": 3, "disagree": 0}, "on_each_pair's_order": {"agree": 2, "disagree": 0, "too_close_to_tell": 1}}, "TASK against r²SCAN": {"on_each_member's_sign": {"agree": 3, "disagree": 0}, "on_each_pair's_order": {"agree": 2, "disagree": 0, "too_close_to_tell": 1}, "mean_difference": 0.0203, "mean_absolute_difference_as_percent_of_the_mean_size": 5.5, "mean_absolute_difference_in_changes_between_members_as_percent_of_their_mean_size": 1.8}, "LAK against r²SCAN": {"on_each_member's_sign": {"agree": 3, "disagree": 0}, "on_each_pair's_order": {"agree": 2, "disagree": 0, "too_close_to_tell": 1}, "mean_difference": 0.00967, "mean_absolute_difference_as_percent_of_the_mean_size": 2.6, "mean_absolute_difference_in_changes_between_members_as_percent_of_their_mean_size": 8.0}, "HSE06 against r²SCAN": {"on_each_member's_sign": {"agree": 2, "disagree": 0}, "on_each_pair's_order": {"agree": 0, "disagree": 0, "too_close_to_tell": 1}, "mean_difference": -0.0225, "mean_absolute_difference_as_percent_of_the_mean_size": 5.6, "mean_absolute_difference_in_changes_between_members_as_percent_of_their_mean_size": null}}}, {"quantity": "the electrons' optical mass over that of the undoped host's rigid bands with as many, less one, in %", "methods_and_checks": ["Plane-wave PAW calculations in VASP 6.6.1 (our patched build) of ordered supercells with the undoped lattice, on r²SCAN's structures (with rVV10 in a layered host), with no spin–orbit coupling. Our own script unfolds their bands onto the host's. Between two shapes of cell, for 120 donors and acceptors in r²SCAN, the dopant's effect on the Fermi level differed by a median of 0.006 eV (2% of its depth), and for one in ten by over 0.04 eV (9%). Its effect on the mass differed by under 4% of the mass for nine in ten."], "members": [{"member": "1.56% of the Se sites (3.4×10²⁰ cm⁻³)", "r²SCAN": 1.0, "TASK": 1.0, "LAK": 1.0}, {"member": "3.12% of the Se sites (6.9×10²⁰ cm⁻³)", "HSE06": 0.0, "r²SCAN": 1.0, "TASK": 1.0, "LAK": 2.0}, {"member": "6.25% of the Se sites (1.4×10²¹ cm⁻³)", "HSE06": 0.0, "r²SCAN": 1.0, "TASK": 1.0, "LAK": 2.0}], "agreement": {"margin": 8.0, "all methods": {"on_each_member's_sign": {"agree": 0, "disagree": 0, "too_close_to_tell": 3}, "on_each_pair's_order": {"agree": 0, "disagree": 0, "too_close_to_tell": 3}}, "TASK against r²SCAN": {"on_each_member's_sign": {"agree": 0, "disagree": 0, "too_close_to_tell": 3}, "on_each_pair's_order": {"agree": 0, "disagree": 0, "too_close_to_tell": 3}, "mean_difference": 0.0, "mean_absolute_difference_as_percent_of_the_mean_size": null, "mean_absolute_difference_in_changes_between_members_as_percent_of_their_mean_size": null}, "LAK against r²SCAN": {"on_each_member's_sign": {"agree": 0, "disagree": 0, "too_close_to_tell": 3}, "on_each_pair's_order": {"agree": 0, "disagree": 0, "too_close_to_tell": 3}, "mean_difference": 0.667, "mean_absolute_difference_as_percent_of_the_mean_size": null, "mean_absolute_difference_in_changes_between_members_as_percent_of_their_mean_size": null}, "HSE06 against r²SCAN": {"on_each_member's_sign": {"agree": 0, "disagree": 0, "too_close_to_tell": 2}, "on_each_pair's_order": {"agree": 0, "disagree": 0, "too_close_to_tell": 1}, "mean_difference": -1.0, "mean_absolute_difference_as_percent_of_the_mean_size": null, "mean_absolute_difference_in_changes_between_members_as_percent_of_their_mean_size": null}}}, {"quantity": "the rise of the vertical absorption edge with electrons, at the undoped lattice, in eV", "methods_and_checks": ["Plane-wave PAW calculations in VASP 6.6.1 (our patched build) of ordered supercells with the undoped lattice, on r²SCAN's structures (with rVV10 in a layered host), with no spin–orbit coupling. Our own script unfolds their bands onto the host's. None of these functionals has the carriers' dynamical screening, which narrows a real doped crystal's gap, and only the hybrid has part of their exchange. The rise of the absorption edge, or of the Fermi level over the valence edge, missed our check: for 10 donors in oxides and GaN, HSE06's was always above the measured one, by a median of 0.24 eV, or 82%, and the meta-GGAs' by 0.23 to 0.29 eV. It had the right order in 39 of the 41 pairs of one lab's samples that differ by over 0.05 eV."], "members": [{"member": "1.56% of the Se sites (3.4×10²⁰ cm⁻³)", "r²SCAN": 0.911, "TASK": 0.792, "LAK": 0.832}, {"member": "3.12% of the Se sites (6.9×10²⁰ cm⁻³)", "HSE06": 1.233, "r²SCAN": 1.237, "TASK": 1.096, "LAK": 1.139}, {"member": "6.25% of the Se sites (1.4×10²¹ cm⁻³)", "HSE06": 1.501, "r²SCAN": 1.468, "TASK": 1.309, "LAK": 1.341}], "agreement": {"margin": 0.03, "all methods": {"on_each_member's_sign": {"agree": 3, "disagree": 0}, "on_each_pair's_order": {"agree": 3, "disagree": 0}}, "TASK against r²SCAN": {"on_each_member's_sign": {"agree": 3, "disagree": 0}, "on_each_pair's_order": {"agree": 3, "disagree": 0}, "mean_difference": -0.14, "mean_absolute_difference_as_percent_of_the_mean_size": 11.6, "mean_absolute_difference_in_changes_between_members_as_percent_of_their_mean_size": 7.2}, "LAK against r²SCAN": {"on_each_member's_sign": {"agree": 3, "disagree": 0}, "on_each_pair's_order": {"agree": 3, "disagree": 0}, "mean_difference": -0.101, "mean_absolute_difference_as_percent_of_the_mean_size": 8.4, "mean_absolute_difference_in_changes_between_members_as_percent_of_their_mean_size": 8.6}, "HSE06 against r²SCAN": {"on_each_member's_sign": {"agree": 2, "disagree": 0}, "on_each_pair's_order": {"agree": 1, "disagree": 0}, "mean_difference": 0.0145, "mean_absolute_difference_as_percent_of_the_mean_size": 1.4, "mean_absolute_difference_in_changes_between_members_as_percent_of_their_mean_size": 16.0}}}, {"quantity": "the lattice's mean linear strain over the dopants' density, in Å³", "methods_and_checks": [{"for": ["1.56% of the Se sites (3.4×10²⁰ cm⁻³)"], "about": "r²SCAN in VASP 6.6.1 (our patched build): the stress of an ordered supercell, relaxed at the undoped lattice, over the host's stiffness. Against measured lattices, for 17 dopants in Si, Ge, diamond, GaAs, GaSb and two oxides, the median error in the strain over the dopants' density was 0.25 Å³, or 9%, with every sign right, which passed our check. In those oxides, Nb's in SrTiO₃ was 1% too large, and Sn's in In₂O₃ 37% too small. It has no layered host."}, {"for": ["3.12% of the Se sites (6.9×10²⁰ cm⁻³)", "6.25% of the Se sites (1.4×10²¹ cm⁻³)"], "about": "r²SCAN in VASP 6.6.1 (our patched build): the stress of an ordered supercell, relaxed at the undoped lattice, over the host's stiffness. Against measured lattices, for 17 dopants in Si, Ge, diamond, GaAs, GaSb and two oxides, the median error in the strain over the dopants' density was 0.25 Å³, or 9%, with every sign right, which passed our check. In those oxides, Nb's in SrTiO₃ was 1% too large, and Sn's in In₂O₃ 37% too small. It has no layered host. "}], "members": [{"member": "1.56% of the Se sites (3.4×10²⁰ cm⁻³)", "r²SCAN": 6.53}, {"member": "3.12% of the Se sites (6.9×10²⁰ cm⁻³)", "r²SCAN": 6.35}, {"member": "6.25% of the Se sites (1.4×10²¹ cm⁻³)", "r²SCAN": 5.61}]}]}